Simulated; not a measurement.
{"formula": "SrCuS2", "space_group": "Cmcm", "property": "relaxed structure and formation energy", "method": {"name": "r²SCAN", "program": "dft", "known_error": "On compounds other than oxides and halides in our tests, it missed measured formation enthalpies by 0.06 eV per atom and volumes by 1.6% on average. Its competing phases and elements may have used any of our builds. Put on one zero, their energies agreed within 0.13 meV per atom in nine of ten, but about one magnetic run in fifty ended in another state."}, "notes": ["A learned potential took the relaxation's first steps, and DFT finished it. No distortion of lower symmetry was looked for, except any that an order of spins or orbitals brings, so the crystal may be unstable against one.", "The hull is built from a list of measured and predicted phases of these elements, in the same method. Most of those were relaxed by a learned potential and then loosely by DFT, which in a few left the potential's cell as it was.", "In our tests the cohesive energies of 22 transition metals missed by 0.4 eV per atom on average, and a compound carries its elements' errors in proportion.", "The states at the Fermi level are averaged over about 0.1 eV.", "A label such as S1 counts that element's sites, in the structure's order.", "The formation energy is relative to fcc Sr (ferromagnetic in r²SCAN, unlike the real metal; the moments lower that metal by about 8 meV per Sr atom), fcc Cu and orthorhombic S₈."], "values": {"formation_energy_eV_per_atom": -1.313, "energy_above_hull_meV_per_atom": 66, "cohesive_energy_eV_per_atom": 4.21, "band_gap_eV": 0.0, "states_at_fermi_level_per_eV_per_atom": 0.14, "unenhanced_sommerfeld_coefficient_mJ_per_K2_per_mol_of_atoms": 0.33, "density_g_per_cm3": 3.88, "volume_Å3_per_atom": 23.05, "magnetic_order": "none", "dimensions_of_bonding": 3, "is_polar": false, "nearest_neighbours_Å": {"Cu–S": 2.22, "Sr–S": 3.0}, "neighbours": {"Sr": "7 S (1 at 3.00, 2 at 3.06 and 4 at 3.11 Å)", "Cu": "4 S (1 at 2.22, 1 at 2.23 and 2 at 2.32 Å) [CuS₄ square, angles 82 to 98°]", "S1": "1 Cu at 2.23 Å and 5 Sr (1 at 3.00 and 4 at 3.11 Å)", "S2": "3 Cu (1 at 2.22 and 2 at 2.32 Å) and 2 Sr at 3.06 Å"}, "shortest_distances_of_other_pairs_Å": {"Cu–Cu": 3.43, "Sr–Cu": 3.64}, "lowest_mixture_of_other_formulas": [{"formula": "SrS", "space_group": "Fm-3m", "share_of_atoms": 0.5, "formation_energy_eV_per_atom": -2.464, "structure_is_from": "the Materials Project"}, {"formula": "CuS", "space_group": "R-3m", "share_of_atoms": 0.5, "formation_energy_eV_per_atom": -0.293, "structure_is_from": "our own calculations"}], "energy_above_that_mixture_meV_per_atom": 66}, "structure": {"cell": {"a": 4.149, "b": 19.404, "c": 4.582}, "sites": [["Sr", "4c", 0, 0.1647, 0.25], ["Cu", "4c", 0, 0.4341, 0.25], ["S", "4c", 0, 0.3191, 0.25], ["S", "4c", 0, 0.5485, 0.25]], "relaxed_in": "r²SCAN", "before_relaxation": {"source": "a calculated one from the Open Quantum Materials Database", "space_group": "Cmcm", "cell": {"a": 4.125, "b": 19.448, "c": 4.583}, "sites": [["Sr", "4c", 0, 0.1647, 0.25], ["Cu", "4c", 0, 0.4333, 0.25], ["S", "4c", 0, 0.3182, 0.25], ["S", "4c", 0, 0.5481, 0.25]]}}, "notes_on_the_results": {"notes": ["Through its 7 S, Sr shares faces with 2 Sr, edges with 6 Sr and 4 Cu, and corners with 4 Sr and 3 Cu. Through its 4 S, Cu shares edges with 4 Sr and 2 Cu, and corners with 3 Sr and 2 Cu (Cu–S–Cu 163°).", "The CuS in the mixture lies 8 meV per atom below a measured form, which is in space group P6_3/mmc (COD 9009723).", "Another structure of this formula, one built by analogy with a form of BaCuS₂, in space group P4/nmm, lies 11 meV per atom above the crystal.", "No lower state came from starting with parallel spins."]}, "run_times": {"relaxation_and_ground_state": ["The learned potential PET-MAD, first guess at the structure, which DFT may not use (8 atoms): 11 s on 4 vCPUs (AMD EPYC).", "r²SCAN single point, 5 runs (8 atoms): from 6 s (216 k-points, light settings) to 23 s (560 k-points) on 4 vCPUs (AMD EPYC), summing to 70 s.", "r²SCAN relaxation (8 atoms, 216 k-points, 5 steps): 9 s on 16 vCPUs (AMD EPYC).", "r²SCAN single point with band energies (8 atoms, 280 k-points, bands at 228 k-points): 8 s on 16 vCPUs (AMD EPYC).", "Together these used 9.9 vCPU-minutes."]}}